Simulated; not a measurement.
{"formula": "Y3Fe2Ga3O12", "space_group": "Ia-3d", "property": "electronic permittivity and Born charges", "method": {"name": "HSE06 perturbation theory, with the ions held, on the structure from r²SCAN+U (U = 2.5 eV on Fe), in its magnetic order and averaged over that order's domains", "program": "dft", "known_error": "In our tests of HSE06 on 15 magnetic insulators, beside four in which it gave no value or didn't finish, the electronic permittivity was typically 6% from the measured one, and no crystal's mean error was much over 10%, except in two compounds of Eu, whose values were 20 and 51% too high."}, "notes": ["The indices and the reflectance, at normal incidence, hold well below the gap and above the vibrations, and the polarisability is by Clausius and Mossotti's relation.", "Tensors have x along a and y in the plane of a and b, and a Born tensor is that of the atom at its site's listed position, with a row for each direction of the field.", "The structure's stability wasn't tested in HSE06.", "The remaining notes are on the crystal's structure and ground state.", "In our tests on oxides, the gap in r²SCAN with a U missed measured ones by 0.5 eV on average, and was about as often too wide as too narrow.", "r²SCAN+U can choose the wrong magnetic order, or give one to a crystal that really has none."], "values": {"electronic_permittivity": 4.0, "refractive_index": 2.0, "principal_refractive_indices": [2.001, 2.001, 2.001], "birefringence": 0.0, "reflectance_below_the_gap": 0.111, "electronic_polarisability_Å3_per_formula_unit": 28.1, "electronic_permittivity_tensor": [[4.0, 0, 0], [0, 4.0, 0], [0, 0, 4.0]], "born_charges_e": [{"site": "Y", "mean": 3.76, "tensor": [[3.67, 0, 0], [0, 3.8, -0.11], [0, -0.11, 3.8]]}, {"site": "Fe", "mean": 3.71, "tensor": [[3.71, 0.07, 0.33], [0.33, 3.71, 0.07], [0.07, 0.33, 3.71]]}, {"site": "Ga", "mean": 2.92, "tensor": [[3.26, 0, 0], [0, 2.75, -0.25], [0, 0.25, 2.75]]}, {"site": "O", "mean": -2.29, "tensor": [[-2.1, 0.01, -0.17], [0.09, -2.07, 0.04], [-0.25, 0.09, -2.69]]}]}, "structure": {"cell": {"a": 12.343}, "sites": [["Y", "24c", 0.125, 0, 0.25], ["Fe", "16a", 0, 0, 0], ["Ga", "24d", 0.375, 0, 0.25], ["O", "96h", 0.0278, 0.0569, 0.6517]], "relaxed_in": "r²SCAN+U (U = 2.5 eV on Fe)", "starting_structure": "a calculated one from the Materials Project"}, "ground_state": {"method": "r²SCAN+U", "program": "dft", "energy_above_hull_meV_per_atom": 0, "magnetic_order": "antiferromagnetic"}, "run_times": {"this_property": ["HSE06 single point (80 atoms, 2×2×2 k-mesh, spin-polarised): 3.3 min on 16 vCPUs (Intel Xeon).", "HSE06 DFPT permittivity and Born charges with their ground state (80 atoms, 2×2×2 k-mesh, further k-points of its own for the field's response, spin-polarised): 13 min on 32 vCPUs (AMD EPYC).", "Together these used 8.0 vCPU-hours."]}}